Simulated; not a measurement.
{"formula": "KMgPO4·6H2O", "space_group": "Pmn2_1", "property": "spin–orbit splittings at the band edges", "method": {"name": "r²SCAN with spin–orbit coupling", "program": "dft", "known_error": "In our tests on 11 semiconductors with no atom heavier than tellurium, r²SCAN's split-off energies were typically 5% under the measured ones (in Carrier and Wei, arXiv:cond-mat/0403409), while its gaps are usually too narrow, and its spin splittings have had only one test against measurement (Sakano et al., arXiv:1205.3005)."}, "notes": ["The bands, and so the gap, were made self-consistent with spin–orbit coupling, with no atom moved.", "Coordinates of k are in the reciprocal axes of the conventional cell.", "The remaining notes are on the crystal's structure and ground state.", "The gap in r²SCAN+rVV10 is typically 20 to 30% too narrow, by our tests."], "values": {"r²SCAN_gap_without_the_coupling_eV": 5.46, "r²SCAN_gap_with_the_coupling_eV": 5.46, "valence_top_at": "near k = (0.33, 0.5, 0)", "conduction_bottom_at": "Γ", "valence_spin_splitting_meV": 2, "conduction_spin_splitting_meV": 0, "conduction_spin_splitting_coefficient_α_eV_Å": "under 0.05"}, "structure": {"cell": {"a": 6.814, "b": 6.1, "c": 11.001}, "sites": [["K", "2a", 0, 0.1338, 0.0066], ["Mg", "2a", 0, 0.1191, 0.3537], ["H", "2a", 0, 0.6682, 0.3883], ["H", "2a", 0, 0.7698, 0.5212], ["H", "4b", 0.1181, 0.5018, 0.2352], ["H", "4b", 0.204, 0.2864, 0.5458], ["H", "4b", 0.1757, 0.6782, 0.9251], ["H", "4b", 0.1783, 0.8824, 0.7085], ["H", "4b", 0.2497, 0.1297, 0.7192], ["P", "2a", 0, 0.5002, 0.7277], ["O", "2a", 0, 0.4365, 0.275], ["O", "2a", 0, 0.5179, 0.8669], ["O", "2a", 0, 0.7316, 0.6693], ["O", "2a", 0, 0.8065, 0.4331], ["O", "4b", 0.186, 0.3791, 0.6841], ["O", "4b", 0.206, 0.0241, 0.2286], ["O", "4b", 0.2288, 0.2206, 0.4646]], "relaxed_in": "r²SCAN+rVV10", "starting_structure": "a measured one from the Crystallography Open Database"}, "ground_state": {"method": "r²SCAN+rVV10", "program": "dft", "energy_above_hull_meV_per_atom": 0, "magnetic_order": "none"}, "notes_on_the_results": {"notes": ["Without the coupling, neither edge is a threefold level that lies clear of the other bands, so no split-off energy is given.", "Spins at the valence edge: the band's two branches lie 2.3 meV apart. The edge lies 0.154 Å⁻¹ from the zone-boundary point k = (0.5, 0.5, 0), where time reversal makes them meet, and 11 meV higher than the band there. That is more than the splitting, so the edge has been moved by something else, and no linear coefficient describes it.", "Spins at the conduction edge: the band's two branches lie within 1 meV of each other. Near Γ they have no splitting that is linear in k, or one with a coefficient under 0.05 eV Å."]}, "run_times": {"this_property": ["r²SCAN single point (50 atoms, 24 k-points): 53 s on 4 vCPUs (Intel Xeon).", "r²SCAN single point (50 atoms, 90 k-points): 21 s on 16 vCPUs (AMD EPYC).", "r²SCAN single point with band energies, 2 runs (50 atoms, 24 k-points): 17 s (bands at 14 k-points) and 31 s (bands at 58 k-points) on 16 vCPUs (AMD EPYC).", "r²SCAN+SOC single point with band energies (50 atoms, 24 k-points, with a search for the band edges over many further k-points): 2.1 min on 16 vCPUs (AMD EPYC).", "Together these used 56 vCPU-minutes."]}}